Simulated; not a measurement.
{"formula": "K2OsBr6", "space_group": "C2/m", "property": "magnetic ordering temperature, exchange couplings and magnons", "method": {"name": "r²SCAN+rVV10 fit to collinear orders' energies, with a classical Monte Carlo", "program": "The DFT code and UppASD 6.0.2", "known_error": "On insulators in our tests, it came within a quarter of the measured ordering temperature for 8 of 17, and was mostly too high."}, "notes": ["The couplings are from the energies of collinear orders, with the relaxed crystal held. 14 runs were made, in cells of up to 36 atoms. The k-meshes have 16 to 36 points.", "The magnons are from linear spin-wave theory without anisotropy.", "The Curie–Weiss temperature is much rougher than an ordering temperature, and can have the wrong sign where couplings compete.", "A coupling's neighbours are the number of such pairs that an atom of its first site has, on average.", "With the same couplings, quantum spins S would have mean-field and Curie–Weiss temperatures (S + 1)/S times as large as these classical ones.", "The values leave out spin–orbit coupling.", "The remaining notes are on the crystal's structure and ground state.", "Without a U, the gap in r²SCAN+rVV10 of a compound with moments on an open d shell can be several times too narrow.", "The magnetic orders were compared without spin–orbit coupling, which is strong on Os, and can change which is lowest.", "r²SCAN+rVV10 can choose the wrong magnetic order, or give one to a crystal that really has none."], "caution": "The crystal's structure or ground state is in some doubt; see the notes after the results.", "structure": {"cell": {"a": 12.057, "b": 7.379, "c": 7.605, "beta": 128.09}, "sites": [["K", "4i", 0.2485, 0, 0.7353], ["Os", "2a", 0, 0, 0], ["Br", "4i", 0.2559, 0, 0.303], ["Br", "8j", 0.03, 0.2386, 0.798]], "relaxed_in": "r²SCAN+rVV10", "starting_structure": "a calculated one from the Open Quantum Materials Database"}, "values": {"neel_temperature_K": 82, "mean_field_temperature_K": 106, "curie_weiss_temperature_K": -98, "model_keeps_the_order": true, "magnon_bandwidth_meV": 29, "fastest_magnon_speed_km_per_s": 20, "slowest_magnon_speed_km_per_s": 15, "mean_spins_with_what_they_induce_μB": {"Os": 2.0}, "chief_couplings": [{"pair": "Os–Os", "distance_Å": 7.07, "neighbours": 4, "spins": "opposed", "J_meV": -2.71}, {"pair": "Os–Os", "distance_Å": 7.16, "neighbours": 4, "spins": "opposed", "J_meV": -3.92}, {"pair": "Os–Os", "distance_Å": 7.6, "neighbours": 2, "spins": "parallel", "J_meV": 0.51}]}, "ground_state": {"method": "r²SCAN+rVV10", "program": "dft", "energy_above_hull_meV_per_atom": 0, "magnetic_order": "antiferromagnetic"}, "notes_on_the_results": {"notes": ["They are fitted to E = −Σ J e·e over pairs of unit vectors, so a positive J favours parallel spins. There are 4 couplings, out to 7.6 Å, which take in those of longer bonds. Of the couplings, 1 is too small to tell from none, and taken as none. The fit misses the energies by 0.27 meV per spin, where those energies span 27 meV per spin.", "All of one atom's couplings add up to: Os +27.5 meV. In such a sum each counts as positive where it favours this order. In the model, parallel spins lie 26 meV per spin above this order, with the structure held.", "In the model this order is stable against every small turn, so no spiral, canting or other order lies lower.", "The remaining notes are on the crystal's structure and ground state.", "By the formula's charges, its Os has four 5d electrons, and in an octahedron spin–orbit coupling usually leaves such an ion with no moment (J = 0). So the real crystal may well have no moments on Os, and no order of them. In our tests K₂OsBr₆ and Ba₂YIrO₆ kept their moments even with the coupling, though both are really non-magnetic (Warzanowski et al., doi:10.1103/PhysRevB.108.125120, 2023; and Hammerath et al., arXiv:1707.06027, 2017)."]}, "run_times": {"this_property": ["r²SCAN+rVV10 single point, 14 runs (spin-polarised): from 16 s (18 atoms, 32 k-points) to 1.9 min (36 atoms, 16 k-points) on 16 vCPUs (Intel Xeon), summing to 8.3 min.", "UppASD, classical Heisenberg Monte Carlo temperature scan with the model's ground state and spin waves (2 spins and 10 couplings per cell, supercells of some thousands of spins): 30 s on 16 vCPUs (AMD EPYC).", "Together these used 2.4 vCPU-hours."]}}